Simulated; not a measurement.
{"formula": "C42H22N8O2", "space_group": "C2", "property": "spin–orbit splittings at the band edges", "method": {"name": "r²SCAN with spin–orbit coupling", "program": "dft", "known_error": "In our tests on 11 semiconductors with no atom heavier than tellurium, r²SCAN's split-off energies were typically 5% under the measured ones (in Carrier and Wei, arXiv:cond-mat/0403409), while its gaps are usually too narrow, and its spin splittings have had only one test against measurement (Sakano et al., arXiv:1205.3005)."}, "notes": ["The bands, and so the gap, were made self-consistent with spin–orbit coupling, with no atom moved."], "caution": "The crystal's structure or ground state is in some doubt; see the notes after the results.", "values": {"r²SCAN_gap_without_the_coupling_eV": 0.8, "r²SCAN_gap_with_the_coupling_eV": 0.8, "valence_top_at": "Γ", "conduction_bottom_at": "Γ", "valence_spin_splitting_meV": 0, "valence_spin_splitting_coefficient_α_eV_Å": "under 0.05", "conduction_spin_splitting_meV": 0, "conduction_spin_splitting_coefficient_α_eV_Å": "under 0.05"}, "structure": {"cell": {"a": 26.349, "b": 7.075, "c": 8.709, "beta": 100.78}, "sites": [["C", "4c", 0.0284, 0, 0.0069], ["C", "4c", 0.0425, 0.8363, 0.2647], ["C", "4c", 0.0504, 0.0861, 0.8916], ["C", "4c", 0.0615, 0.9197, 0.1386], ["C", "4c", 0.0754, 0.7771, 0.3968], ["C", "4c", 0.0866, 0.2912, 0.4267], ["C", "4c", 0.0905, 0.4165, 0.169], ["C", "4c", 0.0947, 0.5501, 0.9146], ["C", "4c", 0.1043, 0.0785, 0.896], ["C", "4c", 0.1154, 0.345, 0.3118], ["C", "4c", 0.1163, 0.9259, 0.149], ["C", "4c", 0.1198, 0.4805, 0.0623], ["C", "4c", 0.1298, 0.7915, 0.4113], ["C", "4c", 0.1365, 0.0005, 0.022], ["C", "4c", 0.1492, 0.8611, 0.2865], ["C", "4c", 0.164, 0.7313, 0.5602], ["C", "4c", 0.1698, 0.3329, 0.3481], ["C", "4c", 0.1743, 0.4726, 0.0997], ["C", "4c", 0.1942, 0.2577, 0.4948], ["C", "4c", 0.1991, 0.3967, 0.2414], ["C", "4c", 0.2043, 0.5437, 0.993], ["H", "4c", 0.0013, 0.8213, 0.2571], ["H", "4c", 0.0365, 0.2145, 0.6925], ["H", "4c", 0.0487, 0.4215, 0.1426], ["H", "4c", 0.0598, 0.7177, 0.4933], ["H", "4c", 0.1199, 0.1406, 0.8007], ["H", "4c", 0.1495, 0.604, 0.6084], ["H", "4c", 0.1654, 0.8401, 0.6504], ["H", "4c", 0.178, 1.0003, 0.0277], ["H", "4c", 0.1908, 0.8686, 0.2921], ["H", "4c", 0.2034, 0.7049, 0.5436], ["H", "4c", 0.2407, 0.3897, 0.268], ["O", "4c", 0.0188, 0.182, 0.7786], ["N", "4c", 0.0652, 0.2538, 0.5265], ["N", "4c", 0.0742, 0.6019, 0.7928], ["N", "4c", 0.2132, 0.1978, 0.6155], ["N", "4c", 0.2286, 0.6043, 0.9069]], "relaxed_in": "r²SCAN+rVV10", "starting_structure": "a measured one from the Crystallography Open Database"}, "ground_state": {"method": "r²SCAN+rVV10", "program": "dft", "energy_above_hull_meV_per_atom": 305, "magnetic_order": "none"}, "notes_on_the_results": {"notes": ["Without the coupling, neither edge is a threefold level that lies clear of the other bands, so no split-off energy is given.", "Spins at the valence edge: the band's two branches lie within 1 meV of each other. Near Γ they have no splitting that is linear in k, or one with a coefficient under 0.05 eV Å.", "Spins at the conduction edge: the band's two branches lie within 1 meV of each other. Near Γ they have no splitting that is linear in k, or one with a coefficient under 0.05 eV Å.", "The remaining notes are on the crystal's structure and ground state.", "In our tests on crystals of molecules, so narrow a gap in r²SCAN+rVV10 was typically 25 to 40% narrower than HSE06's, which may itself be too narrow."]}, "run_times": {"this_property": ["r²SCAN single point, 2 runs (74 atoms): 21 s (15 k-points) and 80 s (64 k-points) on 16 vCPUs (Intel Xeon).", "r²SCAN single point with band energies, 2 runs (74 atoms, 36 k-points): 50 s (bands at 13 k-points) and 1.9 min (bands at 62 k-points) on 16 vCPUs (Intel Xeon).", "r²SCAN+SOC single point with band energies (74 atoms, 25 k-points, with a search for the band edges over many further k-points): 2.2 min on 16 vCPUs (AMD EPYC).", "Together these used 1.8 vCPU-hours."]}}